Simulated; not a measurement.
{"formula": "Ag2ZnGeSe4", "space_group": "I-4", "property": "phonon-limited carrier mobility", "of": {"carriers": "holes"}, "method": {"name": "An attempt at the iterated Boltzmann equation with all phonons and electron–phonon matrix elements in PBEsol at the structure given, dipoles and quadrupoles included, on bands that our own script fitted to HSE06's, with spin–orbit coupling in the bands but not in the permittivities", "program": "ABINIT 10.8.3, and our DFT code for HSE06's bands"}, "notes": ["The remaining notes are on the crystal's structure and ground state.", "r²SCAN puts Cu's and Ag's filled d levels too high, so such a compound's gap is typically 0.6 to 1.1 eV too narrow, and can close."], "caution": "Some of these results are doubtful; see the notes after them.", "values": {"drift_mobility_300K_cm2_per_V_s": null}, "structure": {"cell": {"a": 6.007, "c": 11.011}, "sites": [["Ag", "2a", 0, 0, 0], ["Ag", "2c", 0, 0.5, 0.25], ["Zn", "2b", 0, 0, 0.5], ["Ge", "2d", 0, 0.5, 0.75], ["Se", "8g", 0.2171, 0.2576, 0.6261]], "relaxed_in": "r²SCAN", "starting_structure": "a guess, made by putting other elements into another crystal's structure, and relaxing or resizing it with learned potentials"}, "ground_state": {"method": "r²SCAN", "program": "our DFT code", "energy_above_hull_meV_per_atom": 0, "magnetic_order": "none"}, "notes_on_the_results": {"notes": ["No value is given, since with spin–orbit coupling, PBEsol leaves only 0.11 eV between the valence and conduction states at the band edge, and may even have them in the wrong order, and since our fit of PBEsol's bands to HSE06's misses some of HSE06's levels near the edge by too much.", "The run's numbers follow all the same, and may be far off. Its mobility at 300 K came out at 130 cm²/(V s) as a mean over directions, with 91 in the basal plane and 200 along c.", "The holes lie in one valley at Γ. The band's next maximum is 0.34 eV further from the gap, in four valleys near k = (0.58, 0.04, 0) in the cell's reciprocal vectors.", "Averaged over the holes at 300 K, their conductivity mass is 0.58 mₑ as a mean over directions and their density-of-states mass 0.75 mₑ. The mobility and that conductivity mass imply that they lose their momentum every 41 fs.", "With PBEsol's gap widened by 1.09 eV, and without spin–orbit coupling, the electronic permittivity is 7.8 and the static one 10.8 as a mean over directions. The difference between their inverses, 0.035, and the polar phonons' energy set how strongly those of long wavelength scatter. The highest phonon has 34 meV. At shorter wavelengths the scattering keeps more of PBEsol's own screening.", "With a third as many wavevectors for the carriers, the mobility is 4% higher."], "on_the_method": {"known_error": "It leaves out defects, dopants, polarons and two-phonon scattering, and our tests, in which ten mobilities came out 0.7 to 3.2 times those measured, had no run that failed a check, as this one did."}}, "run_times": {"this_property": ["ABINIT, PBEsol search for band valleys with its ground state (8 atoms, bands with spin–orbit coupling): 71 min on 32 vCPUs (AMD EPYC).", "ABINIT, PBEsol DFPT electron–phonon coupling with its ground state and iterative Boltzmann mobilities (8 atoms, 3×3×3 q-mesh, k-meshes up to 26×26×26 near the band edge, bands with spin–orbit coupling): 6.8 h on 60 vCPUs (AMD EPYC)."]}}